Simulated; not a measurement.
{"title": "the first reaction of Br• near the Ge–Ge back bond of (*Ge)GeF₃, on Ge(111), with one F on each top Ge atom (after 2 F₂)", "sort": "an etchant's first reaction at a bond", "process": "chemical etching, by neutral molecules or atoms in a vacuum, with no ions, light or solvent", "equation": "the surface + Br(g) → Br (on its neighbour Ge37), with the surface's Ge28–Ge37 parted", "notation": "A star marks an atom that is bound to the rest of the solid, a dot a dangling bond, and (g) one molecule or atom in the gas.", "surface": "Ge(111), with one F on each top Ge atom. It was made from the H-ended face, with F in place of each H. The surface had already been through (*Ge)₃GeF + F₂(g) → (*Ge)₂GeF₂ + *GeF. Then came (*Ge)₂GeF₂ + F₂(g) → (*Ge)GeF₃ + *GeF. Each earlier step gave the lowest such product that a search found, whatever its barrier. A freer search of one of those steps ended with another bond broken, and the search for this step didn't start from that form, whatever its energy.", "molecules": ["Br, bromine atom"], "method": {"slab": "The slab was cut from the bulk crystal, with 3 bilayers and an H-capped back. The lowest bilayer and its H are held. For this record DFT relaxed all but the 27 held atoms of the slab's 76 (Ge₅₄H₉F₁₃), in a periodic cell of 12.00 by 12.00 Å at 120° (1.25 nm²) that is 27.5 Å high.", "dft": "Plane-wave PAW DFT, with a cutoff of 570 eV (around which the plane waves fade out), a 2×2 mesh of k-points shifted from Γ by 0.5 and 0.5 of a step, Gaussian smearing of 0.01 eV and a dipole correction. Each gas is one molecule in a box, at the same cutoff. Structures were converged on r²SCAN+rVV10's own forces, to 0.03 eV/Å unless a doubt says otherwise, by our optimiser, in which a learned potential only chooses the next point. Each energy is then a single point with a search for lower electronic states, magnetic ones included. The values in HSE06-D3(BJ), rev-vdW-DF2 and RPBE are such single points on r²SCAN+rVV10's structures, and not those methods' own minima or saddles. RPBE has no dispersion term, so can put a state that dispersion binds, as it does a large adsorbed molecule, far too high.", "search": "Paths were searched with the potential PET-MAD (PET-MAD-S 1.6, learned from r²SCAN without spin), with D3(BJ) added. From 2 choices of reacting atoms it relaxed 112 poses with the bonds half made, tried to climb from 17 of them to saddles, and drove the bonds from 10 other starts, and found 7 paths, repeats included. The choices were of these sorts: at the reacting atom; at its neighbour. 5 of the lowest paths were then tried in DFT. The record gives one that runs downhill from the gas if there is one, and otherwise the lowest, preferring those without side reactions. Each saddle has a negative curvature in DFT, and was followed down on both sides. A lower path, or another reaction altogether, may exist. Any barrier between the gas and the path's start wasn't searched for in DFT. Beside those counts, a second search from 32 new starts, with another learned potential, offered DFT two further paths. The path that is given came from it. Paths that begin after some other reaction were refused. That was so for 4 of the first search's tries, so another reaction may come first.", "clusters": "A value “on a cluster” is the slab's in HSE06-D3(BJ), plus the named method's less HSE06-D3(BJ)'s on H21BrFGe13, which is cut from each structure around the reacting atoms, with H on its 21 cut bonds. A gas is its own cluster. Those runs are the DFT code's, all-electron and scalar-relativistic, with the functionals in x2c-TZVPPall with added diffuse functions, and with no counterpoise correction. Whatever the cluster leaves out, such as most of a molecule's binding by dispersion, stays the hybrid's.", "zero_point_terms": "They are harmonic, from the vibrations of 6 atoms at and around the reacting bonds, with all the others held.", "warnings": "The optimiser's points go through the program's interface for dynamics, which can warn of a trajectory's energy whenever the search jumps to an unrelated structure. A real change of electronic state at a given structure shows against its single point, and is then listed as a doubt."}, "known_errors": ["For five abstractions of H from silanes and germane by H or Br atoms in the gas, whose measured activation energies are 0.03 to 0.22 eV, r²SCAN+rVV10 and HSE06-D3(BJ) gave no barrier, and CCSD(T) on r²SCAN+rVV10's paths was 67% too low, so all missed our mark. The highest step of one atom's removal didn't predict the measured activation energies of eight whole etches of Si and SiO₂, and missed our mark. Three of those, all by halogens or their atoms, had a stage for which no path to a stable product was found, and the other five were off by 0.8 eV on average (about 80%).", "In a random 44 steps with a whole barrier, a harder search from another seed moved that by a mean 0.04 eV (3%), and lowered no highest saddle by over 0.05 eV, but in two it found only a barrier 0.3 or 0.5 eV (5 or 48%) higher. Of eight with a partial or stray path, it lowered one by 1.05 eV (75% of those barriers' mean). Of 11 with no barrier, it gave a saddle in one. ", "Energies are electronic ones, extrapolated to no smearing, with no zero-point, thermal or entropy terms and no spin–orbit coupling. They hold for this slab and coverage, and the slab's size wasn't varied for this case.", "A surface that earlier steps prepared may not be in its lowest form. ", "Only this bond was searched, so the etchant may react more easily at another. "], "doubts": ["Semilocal DFT spreads an unpaired electron too widely, which usually lowers a radical's barriers, and can remove them.", "Spin–orbit coupling is left out. It lowers a free halogen atom more than a bound one, so energies from the gas are too low, slightly for Cl and most for I.", "In the surface before the step F76 lies 2.4 Å under Ge46, where it may not get directly from the gas.", "Some of these results are doubtful; see the notes after them."], "reacting_bonds": {"mechanism_searched": "A search for the cleavage of just this bond found no path from the whole etchant and surface. So this one asked only for the radical's binding to either of its atoms, and the equation tells what followed.", "how_the_search_began": "at its neighbour", "bonds_to_form": ["Ge37–Br77"]}, "outcome": "One saddle was found on the path. The etchant first binds elsewhere (Ge52–Br77), so the path starts from there.", "values": [{"quantity": "barrier, from where the etchant first binds", "definition": "The energy of the saddle less that of the path's start.", "eV": {"r²SCAN+rVV10": 0.24, "HSE06-D3(BJ)": 0.24, "rev-vdW-DF2": 0.07, "RPBE": -0.14, "ωB97M-V on a cluster": null}, "agreement": "The slab's 3 methods with dispersion span 0.17 eV, or 71% of r²SCAN+rVV10's value. RPBE, without dispersion, has the opposite sign to r²SCAN+rVV10.", "zero_point_term_to_add_eV": {"r²SCAN+rVV10": 0.0}}, {"quantity": "saddle's energy from the gas", "definition": "The energy of the saddle less that of the reactants apart. It's negative where the saddle lies below the gas's level.", "eV": {"r²SCAN+rVV10": -1.04, "HSE06-D3(BJ)": -0.7, "rev-vdW-DF2": -1.42, "RPBE": -0.94, "ωB97M-V on a cluster": null}, "agreement": "The slab's 3 methods with dispersion agree on the sign, and span 0.72 eV, or 69% of r²SCAN+rVV10's value. RPBE, without dispersion, has the same sign as r²SCAN+rVV10.", "zero_point_term_to_add_eV": {"r²SCAN+rVV10": 0.0}}, {"quantity": "reverse barrier, for a part of the step", "definition": "The energy of the saddle less that of the path's end.", "eV": {"r²SCAN+rVV10": 0.59, "HSE06-D3(BJ)": 0.61, "rev-vdW-DF2": 0.61, "RPBE": 0.93, "ωB97M-V on a cluster": null}, "agreement": "The slab's 3 methods with dispersion span 0.02 eV, or 3% of r²SCAN+rVV10's value.", "zero_point_term_to_add_eV": {"r²SCAN+rVV10": -0.01}}, {"quantity": "largest rise", "definition": "Each method's own largest rise from one state to a later one, between the reactants and the products, among the states that it calculated. In r²SCAN+rVV10 it's from the path's start to the saddle.", "eV": {"r²SCAN+rVV10": 0.24, "HSE06-D3(BJ)": 0.24, "rev-vdW-DF2": 0.07, "RPBE": 0.24, "ωB97M-V on a cluster": null}, "agreement": "The slab's 3 methods with dispersion span 0.17 eV, or 71% of r²SCAN+rVV10's value.", "zero_point_term_to_add_eV": {"r²SCAN+rVV10": 0.0}}, {"quantity": "adsorption energy", "definition": "The energy of the adsorbed complex less that of the reactants apart. It's negative where the gas binds, before it reacts. Only places near the reacting sites were searched.", "eV": {"r²SCAN+rVV10": -0.36, "HSE06-D3(BJ)": -0.25, "rev-vdW-DF2": -0.34, "RPBE": 0.24, "ωB97M-V on a cluster": -0.24}, "agreement": "The slab's 3 methods with dispersion agree on the sign, and span 0.11 eV, or 31% of r²SCAN+rVV10's value. RPBE, without dispersion, has the opposite sign to r²SCAN+rVV10.", "zero_point_term_to_add_eV": {"r²SCAN+rVV10": 0.01}}, {"quantity": "reaction energy", "definition": "The energy of the path's end less that of the reactants apart. It's negative where the step releases energy. The product is the minimum in which this path ends, and may not be the lowest.", "eV": {"r²SCAN+rVV10": -1.62, "HSE06-D3(BJ)": -1.31, "rev-vdW-DF2": -2.03, "RPBE": -1.87, "ωB97M-V on a cluster": null}, "agreement": "The slab's 3 methods with dispersion agree on the sign, and span 0.72 eV, or 44% of r²SCAN+rVV10's value. RPBE, without dispersion, has the same sign as r²SCAN+rVV10.", "zero_point_term_to_add_eV": {"r²SCAN+rVV10": 0.01}}], "notes": ["In the potential, 2 of the 7 paths that were found reached the product with no saddle.", "ωB97M-V on a cluster gave no energy for the path's start, the saddle and the path's end. A closed shell or a doublet on the cluster can't stand for the slab's spin."], "states": {"about": "All of these are r²SCAN+rVV10's, unless a key names another method. An atom's number is its place in the cell, and a bonded neighbour is any atom within about 1.3 times the sum of the covalent radii, which at a saddle can be a mere contact. Energies count from the surface before the step, with any arriving gas far away. An imaginary wavenumber is from DFT's curvature along a direction that the optimiser's model gave, so its size is a lower limit. Bader's charges are left out where their basins were doubtful, and on a slab with covalent bonds between like atoms, where their signs can mislead. Löwdin's are on another scale, and are too positive by the electrons that their orbitals miss, as their mean shows. Atoms' moments are Hirshfeld's. A slab's gap and edges are those of the whole thin slab at its k-points, surface states and underside included, so they aren't the material's own. Those points omit Γ, so they can overstate even the slab's gap, and serve only to compare states. The dipole is the whole cell's, and is positive where its positive end is on top.", "in_order": [{"state": "the surface before the step", "is": "a minimum", "bonded_neighbours_Å": {"Ge37": "Ge47 2.42, Ge52 2.43, Ge46 2.46, Ge28 2.54"}, "loewdin_charges_e": {"Ge37": -0.01, "mean of all atoms": 0.03}, "gap_eV": {"r²SCAN+rVV10": 1.49, "HSE06-D3(BJ)": 1.86}, "band_edges_from_the_vacuum_eV": {"r²SCAN+rVV10": {"highest_filled": -7.62, "lowest_empty": -6.13}, "HSE06-D3(BJ)": {"highest_filled": -7.94, "lowest_empty": -6.08}}, "dipole_e_Å": -2.01}, {"state": "the arriving gas", "is": "an atom of Br", "bonded_neighbours_Å": {"Br77": "none"}, "loewdin_charges_e": {"Br77": 0.01, "mean of all atoms": 0.01}, "moments_muB": {"molecule": 1.0, "Br77": 1.0}}, {"state": "the adsorbed complex", "is": "a minimum off the path, the lowest that was found with the gas whole, which may lie at another site", "energy_eV": -0.36, "lengths_Å": {"Br77–F71": 2.61, "Br77–Ge53": 3.38}, "bonded_neighbours_Å": {"Ge53": "F71 1.76, Ge44 2.41, Ge38 2.43, Ge43 2.44", "F71": "Ge53 1.76", "Br77": "none"}, "loewdin_charges_e": {"Ge53": 0.6, "F71": -0.43, "Br77": 0.07, "mean of all atoms": 0.03}, "moments_muB": {"cell": 1.0, "Br77": 0.85}, "gap_eV": {"r²SCAN+rVV10": 0.14, "HSE06-D3(BJ)": 0.87}, "dipole_e_Å": -1.89}, {"state": "the path's start", "is": "a minimum", "energy_eV": -1.28, "lengths_Å": {"Ge37–Br77": 3.29}, "bonded_neighbours_Å": {"Ge37": "Ge47 2.45, Ge46 2.53, Ge28 2.61, Ge52 2.81", "Br77": "Ge52 2.32"}, "loewdin_charges_e": {"Ge37": 0.05, "Br77": -0.03, "mean of all atoms": 0.03}, "gap_eV": {"r²SCAN+rVV10": 0.0, "HSE06-D3(BJ)": 0.0}, "dipole_e_Å": -1.88, "other_bonds_since_the_reactants": "Ge52–Br77 formed"}, {"state": "the saddle", "is": "a saddle", "energy_eV": -1.04, "lengths_Å": {"Ge37–Br77": 2.63}, "imaginary_wavenumber_per_cm": 67, "bonded_neighbours_Å": {"Ge37": "Ge47 2.45, Ge46 2.47, Ge52 2.55, Br77 2.63", "Br77": "Ge52 2.60, Ge37 2.63"}, "loewdin_charges_e": {"Ge37": 0.1, "Br77": -0.06, "mean of all atoms": 0.03}, "gap_eV": {"r²SCAN+rVV10": 0.0, "HSE06-D3(BJ)": 0.0}, "dipole_e_Å": -1.88, "other_bonds_since_the_reactants": "Ge52–Br77 formed, and Ge28–Ge37 parted"}, {"state": "the path's end", "is": "a minimum", "energy_eV": -1.62, "lengths_Å": {"Ge37–Br77": 2.29}, "bonded_neighbours_Å": {"Ge37": "Br77 2.29, Ge46 2.46, Ge47 2.47, Ge52 2.51", "Br77": "Ge37 2.29"}, "loewdin_charges_e": {"Ge37": 0.19, "Br77": -0.06, "mean of all atoms": 0.03}, "gap_eV": {"r²SCAN+rVV10": 0.0, "HSE06-D3(BJ)": 0.0}, "dipole_e_Å": -1.81, "other_bonds_since_the_reactants": "Ge28–Ge37 parted"}]}, "structures": {"about": "Positions in Å of the reacting groups and the atoms that hold them, with the vacuum along +z. The minima and saddles are r²SCAN+rVV10's. The slab is periodic in its plane, so two bonded atoms may be printed a cell apart.", "the path's start": "Ge28 2.04 8.05 11.80; Ge37 1.81 8.03 14.40; Ge46 3.30 7.36 16.33; Ge47 1.94 10.43 14.88; Ge52 -0.60 6.86 15.26; Br77 0.16 7.78 17.24", "the saddle": "Ge28 2.00 8.07 12.02; Ge37 1.84 8.07 15.15; Ge46 3.52 7.20 16.73; Ge47 2.09 10.50 15.01; Ge52 -0.42 6.88 15.20; Br77 0.21 8.45 17.17", "the path's end": "Ge28 1.97 8.08 12.08; Ge37 1.64 8.34 16.09; Ge46 3.58 7.17 17.04; Ge47 2.12 10.54 15.08; Ge52 -0.17 6.93 15.08; Br77 0.54 8.99 18.00"}, "notes_on_the_results": {"doubts": ["By the path's end, Ge28–Ge37 parted too. The search didn't ask for that, and the energies include it.", "In the path's start, the saddle and the path's end the total moment doesn't fit the number of electrons, since levels are partly filled over the k-points. That is no true spin state of one reacting site."]}, "run_times": ["r²SCAN+rVV10 relaxation, with the learned potential PET-MAD choosing the steps, 14 runs (72 to 77 atoms): 61 to 1,839 s each on 16 vCPUs (AMD EPYC, Intel Xeon).", "r²SCAN+rVV10 single point, with a search for lower electronic states, 17 runs (72 to 77 atoms): 125 to 731 s each on 16 vCPUs (AMD EPYC, AMD EPYC 9755, Intel Xeon, Intel Xeon 6975P-C, Intel Xeon Platinum 8259CL).", "search for the lowest product with the learned potential PET-MAD and D3(BJ), 4 runs (74 to 77 atoms): 96 to 456 s each on 16 vCPUs (AMD EPYC, Intel Xeon).", "r²SCAN+rVV10 relaxation of a molecule in the DFT code, with the learned potential PET-MAD choosing the steps, 4 runs (1 to 5 atoms): 16 to 313 s each on 8 vCPUs (AMD EPYC, AMD EPYC 9755, Intel Xeon).", "r²SCAN+rVV10 single point of a molecule in the DFT code, with a search for lower electronic states, 4 runs (1 to 5 atoms): 18 to 397 s each on 8 vCPUs (AMD EPYC, AMD EPYC 9755, Intel Xeon).", "relaxations with the learned potential PET-MAD and D3(BJ) (76 atoms): 165 s on 8 vCPUs (AMD EPYC).", "search for the step's paths with the learned potential PET-MAD and D3(BJ), 2 runs (77 atoms): 885 to 5,153 s each on 16 vCPUs (AMD EPYC).", "starts for a second search with the learned potential PET-MAD and D3(BJ), 2 runs (77 atoms): 156 to 267 s each on 8 vCPUs (AMD EPYC).", "searches for saddles and their ends with a learned potential, and not DFT, 2 runs (77 atoms): 10 to 58 s each on one shared H100.", "single points on a second search's paths with the learned potential PET-MAD and D3(BJ), 2 runs (77 atoms): 49 to 61 s each on 4 vCPUs (AMD EPYC).", "r²SCAN+rVV10 search for saddles and their ends in the DFT code, with the learned potential PET-MAD choosing the steps, 3 runs (77 atoms): 10,183 to 24,132 s each on 16 vCPUs (AMD EPYC, Intel Xeon, Intel Xeon Platinum 8259CL).", "first guesses at the step's saddles with the learned potential PET-MAD and D3(BJ) (77 atoms): 207 s on 16 vCPUs (Intel Xeon).", "relaxations with a learned potential, and not DFT (72 atoms): 4 s on one shared H100.", "checks of the proposed structures with the learned potential PET-MAD and D3(BJ) (77 atoms): 34 s on 8 vCPUs (Intel Xeon).", "rev-vdW-DF2 single point of a molecule in the DFT code, with a search for lower electronic states, 2 runs (1 to 5 atoms): 50 to 193 s each on 8 vCPUs (AMD EPYC 9755, Intel Xeon).", "RPBE single point of a molecule in the DFT code, with a search for lower electronic states, 2 runs (1 to 5 atoms): 28 to 119 s each on 8 vCPUs (Intel Xeon).", "HSE06-D3(BJ) single point of a molecule in the DFT code, with a search for lower electronic states, 2 runs (1 to 5 atoms): 64 to 175 s each on 8 vCPUs (Intel Xeon).", "rev-vdW-DF2 single point, with a search for lower electronic states, 4 runs (72 to 77 atoms): 93 to 621 s each on 16 vCPUs (AMD EPYC, Intel Xeon, Intel Xeon 6975P-C, Intel Xeon Platinum 8259CL).", "RPBE single point, with a search for lower electronic states, 4 runs (72 to 77 atoms): 112 to 368 s each on 16 vCPUs (AMD EPYC, AMD EPYC 9755, Intel Xeon, Intel Xeon 6975P-C).", "HSE06-D3(BJ) single point, with a search for lower electronic states, 3 runs (72 to 77 atoms): 24 to 28 s each on one H100.", "r²SCAN+rVV10 force constants by finite differences in the DFT code, 7 runs (72 to 77 atoms): 503 to 3,886 s each on 16 vCPUs (AMD EPYC, AMD EPYC 9755, Intel Xeon, Intel Xeon 6975P-C, Intel Xeon Platinum 8259CL).", "r²SCAN+rVV10 force constants by finite differences in the DFT code, 2 runs (1 to 5 atoms): 215 to 262 s each on 8 vCPUs (AMD EPYC 9755, Intel Xeon).", "HSE06-D3(BJ) single point, with a search for lower electronic states (76 atoms): 1,566 s on 16 vCPUs (Intel Xeon).", "rev-vdW-DF2 single points on 3 structures in the DFT code, with a search for lower electronic states (77 atoms): 669 s on 16 vCPUs (AMD EPYC 9755).", "RPBE single points on 3 structures in the DFT code, with a search for lower electronic states (77 atoms): 541 s on 16 vCPUs (AMD EPYC 9755).", "HSE06-D3(BJ) single points on 3 structures in the DFT code, with a search for lower electronic states (77 atoms): 85 s on one H100.", "single points of a molecule or a capped cluster in HSE06-D3(BJ), ωB97M-V, r²SCAN+rVV10, in a triple-zeta basis, in the DFT code, 2 runs (35 to 36 atoms): 68 to 673 s each on 16 vCPUs (Intel Xeon 6975P-C).", "single points of a molecule or a capped cluster in HSE06-D3(BJ), ωB97M-V, r²SCAN+rVV10, in a triple-zeta basis, in the DFT code (1 atoms): 3 s on 8 vCPUs (AMD EPYC).", "search for open lines to the bond with the learned potential PET-MAD and D3(BJ) (77 atoms): 882 s on 16 vCPUs (AMD EPYC).", "r²SCAN+rVV10 search for a direct attack in the DFT code, with the learned potential PET-MAD choosing the steps, 5 runs (77 atoms): 3,835 to 17,494 s each on 16 vCPUs (AMD EPYC 9755, Intel Xeon 6975P-C)."]}